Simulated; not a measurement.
{"formula": "CsAu(IO3)4", "space_group": "C2", "property": "refractive index and optical absorption", "method": {"name": "r²SCAN by independent particles, moved to HSE06's gap, without excitons, local fields, phonons or spin–orbit coupling", "program": "dft", "known_error": "In our tests on 54 crystals with direct gaps over 1.2 eV, it missed the refractive index measured below the gap by 3% on average, while Abbe numbers were about a quarter too high, and absorption near the edge was often only half the measured."}, "notes": ["Local fields, which are strong in a molecule or a molecular ion, would lower the index most along its bonds, and can halve the birefringence. If p, d or f levels of Au and I form a band edge, spin–orbit coupling mixes them, which can brighten a weak or forbidden transition, though not one that parity forbids.", "The onsets share the error of HSE06's gap. In our tests on 150 semiconductors to which it gave 1 to 4 eV, HSE06 missed the measured gap by 0.3 eV on average, and was up to about 1 eV too narrow in ionic ones.", "Coordinates of k are in the reciprocal axes of the conventional cell.", "The remaining notes are on the crystal's structure and ground state.", "In our tests on compounds of Rh, Ir, Pd, Pt or Au with oxygen or a halogen, the gap in r²SCAN was typically 30 to 50% narrower than HSE06's, which may itself be too wide."], "caution": "The crystal's structure or ground state is in some doubt; see the notes after the results.", "values": {"refractive_index_at_long_wavelengths": 2.0, "electronic_permittivity": 4.0, "refractive_index_at_589_nm": 2.06, "refractive_index_at_589_nm_by_polarisation": {"along b": 1.94, "at 7° from a": 2.08, "nearly perpendicular to the ab plane": 2.17}, "birefringence_at_long_wavelengths": 0.208, "birefringence_at_589_nm": 0.239, "abbe_number": 20, "onset_of_direct_absorption_at_1_per_μm_eV": 3.73, "onset_above_band_gap_eV": 0.02, "onset_of_direct_absorption_at_10_per_μm_eV": 3.91, "direct_absorption_at_589_nm_per_μm": 0, "efficiency_of_an_ideal_solar_cell_0.5_μm_thick_by_direct_absorption_percent": 0.4}, "structure": {"cell": {"a": 13.882, "b": 5.673, "c": 8.477, "beta": 108.63}, "sites": [["Cs", "2a", 0, -0.0013, 0], ["Au", "2b", 0, 0.8193, 0.5], ["I", "4c", 0.155, 0.5262, 0.349], ["I", "4c", 0.1788, 0.5765, 0.8308], ["O", "4c", 0.0334, 0.455, 0.2042], ["O", "4c", 0.0986, 0.8389, 0.7283], ["O", "4c", 0.1184, 0.8257, 0.4139], ["O", "4c", 0.1517, 0.3624, 0.5292], ["O", "4c", 0.202, 0.699, 0.0361], ["O", "4c", 0.2069, 0.1661, 0.2076]], "relaxed_in": "r²SCAN", "starting_structure": "a measured one from the Crystallography Open Database"}, "ground_state": {"method": "r²SCAN", "program": "dft", "energy_above_hull_meV_per_atom": 5, "magnetic_order": "none"}, "notes_on_the_results": {"notes": ["Every transition is moved up by 1.05 eV, which makes the least direct gap 3.72 eV, as in HSE06. That is also its band gap, to within 0.02 eV.", "The transition across r²SCAN's least direct gap, at the zone-boundary point k = (0.5, 0.5, 0), is weak: its Kane energy 2|p|²/m is 0.01 eV, as a mean over polarisations. The first transition at that point whose mean Kane energy is 1 eV or more lies 2.77 eV higher.", "The polarisations' onsets lie close together: their spread, from where one reaches 1 per μm to where all do, is 0.01 eV.", "Up to 11 eV, the mean ε₂, smoothed, has peaks of 1.6 at 4.5 eV, 4.5 at 5.4 eV and 4.8 at 6.6 eV.", "The remaining notes are on the crystal's structure and ground state.", "The crystal lies 5 meV per atom above another structure of this formula, a measured one (COD 4336344) in space group P-1."]}, "run_times": {"this_property": ["HSE06 single point with band energies (18 atoms, 36 k-points, bands at 6 k-points): 67 s on 16 vCPUs (AMD EPYC).", "r²SCAN single point with independent-particle optics, 2 runs (18 atoms, 50 k-points): 46 s (1 k-point for the optics, 32 empty bands) and 7.9 min (64 empty bands) on 4 vCPUs (AMD EPYC).", "Together these used 52 vCPU-minutes."]}}